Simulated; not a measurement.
{"formula": "Pd2AuGa2", "space_group": "P4/mbm", "property": "plasma frequency and Fermi velocity", "method": {"name": "r²SCAN", "program": "The DFT code and BoltzTraP2 26.3.1", "known_error": "In our tests on 28 metals, its plasma frequencies missed the measured ones by 13% in the median and were mostly too high, most of all in the magnets Fe and FeSn, at 1.7 and 2.6 times the measured."}, "notes": ["BoltzTraP2 interpolated the bands from 330 irreducible k-points. The sums over the Fermi surface are at 300 K, without spin–orbit coupling. The plasma frequency is Drude's, unscreened. All electrons are taken to have one mean free path λ, which isn't calculated. Correlations that make electrons heavier are left out."], "structure": {"cell": {"a": 7.137, "c": 3.019}, "sites": [["Pd", "4g", 0.1485, 0.6485, 0], ["Au", "2b", 0, 0, 0.5], ["Ga", "4h", 0.354, 0.854, 0.5]], "relaxed_in": "r²SCAN", "starting_structure": "a calculated one from the Alexandria database"}, "values": {"plasma_frequency_eV": 5.53, "rms_fermi_velocity_1e5_m_per_s": 7.83, "resistivity_times_mean_free_path_1e-16_ohm_m2": 13.5, "lowest_plasma_frequency_eV": 5.31, "highest_plasma_frequency_eV": 5.94, "resistivity_times_mean_free_path_along_best_axis_1e-16_ohm_m2": 10.9, "resistivity_times_mean_free_path_along_worst_axis_1e-16_ohm_m2": 15.3}, "ground_state": {"method": "r²SCAN", "program": "dft", "energy_above_hull_meV_per_atom": 48, "magnetic_order": "none"}, "notes_on_the_results": {"notes": ["The plasma frequency is 5.31 eV in the ab plane and 5.94 along c, with a root mean square of 5.53. On their own k-mesh, these sums have 0.29 states per eV and atom at the Fermi level.", "The resistivity times λ is 15.3 × 10⁻¹⁶ Ω m² in the ab plane and 10.9 along c, with a harmonic mean of 13.5."]}, "run_times": {"this_property": ["r²SCAN single point with band energies (10 atoms, 288 k-points, bands at 66 k-points): 12 s on 4 vCPUs (AMD EPYC).", "r²SCAN single point with band energies, 4 runs (10 atoms, 288 k-points): from 9 s (bands at 150 k-points) to 18 s (bands at 320 k-points) on 16 vCPUs (AMD EPYC), summing to 53 s.", "BoltzTraP2, band interpolation and Boltzmann transport, 3 runs (10 atoms, 5 bands): from 9 s (330 irreducible k-points) to 13 s (66 irreducible k-points) on 4 vCPUs (Intel Xeon), summing to 32 s.", "Together these used 17 vCPU-minutes."]}}